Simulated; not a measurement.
{"formula": "Mg(NH3)2Br2", "space_group": "Pnma", "property": "lattice thermal conductivity", "of": {"temperature_K": 300}, "method": {"name": "the phonons' Boltzmann equation by relaxation times, with three-phonon and isotope scattering, and wave-like tunnelling between branches, on forces from r²SCAN+rVV10", "program": "The DFT code and phono3py 4.13, with our own scripts for the force constants", "known_error": "In our tests near 300 K, some in PBEsol, crystals that were too anharmonic for this method or had imaginary modes came out at 0.3 to 4 times the measured value."}, "notes": ["The crystal is taken as perfectly ordered, and any mixing of its elements on one kind of site, as in a solid solution, would usually lower the conductivity, and greatly if their masses differ widely.", "Hydrogen's zero-point motion is large, and its effect on the force constants is left out. An element's sites are numbered in the order in which the structure lists them.", "Wavevectors q are in the reciprocal axes of the conventional cell.", "The remaining notes are on the crystal's structure and ground state.", "The gap in r²SCAN+rVV10 is typically 20 to 30% too narrow, by our tests."], "caution": "Some of these results are doubtful; see the notes after them.", "structure": {"cell": {"a": 5.897, "b": 7.892, "c": 11.794}, "sites": [["Mg", "4c", 0.0018, 0.25, 0.0002], ["N", "4c", 0.2383, 0.25, 0.6236], ["N", "4c", 0.255, 0.25, 0.1291], ["H", "4c", 0.295, 0.25, 0.7051], ["H", "4c", 0.4172, 0.25, 0.0994], ["H", "8d", 0.1333, 0.1477, 0.6168], ["H", "8d", 0.2438, 0.1479, 0.1818], ["Br", "8d", 0.2227, 0.0017, 0.8857]], "relaxed_in": "r²SCAN+rVV10", "starting_structure": "a calculated one from the Materials Project"}, "values": {"conductivity_W_per_m_K": null}, "ground_state": {"method": "r²SCAN+rVV10", "program": "dft", "energy_above_hull_meV_per_atom": 0, "magnetic_order": "none"}, "notes_on_the_results": {"notes": ["The conductivity isn't settled, since the fitted force constants give imaginary phonons, among them one of 42i cm⁻¹ at q = (1/2, 0, 1/2) (in the Brillouin zone of Pnma), with 91% of its kinetic energy on H (33% on H4 and 25% on H2), so the crystal is probably unstable at 0 K in this method.", "With the imaginary modes simply left out, phono3py gives 1.3 W/(m K) at 300 K, as a mean over directions, with principal values from 1.1 to 1.7. That is by relaxation times and tunnelling, and without four-phonon scattering. It may be far off, and counts as no value. In our test in DFT, five real crystals with modes of up to 110i cm⁻¹ came out at 0.3 to 1.9 times their measured conductivities.", "Its harmonic spectrum, by frozen waves, leaves it unsettled whether any mode is imaginary. The lowest came out at 8i cm⁻¹ at q = (1/2, 0, 0)."]}, "run_times": {"this_property": ["Drawing of randomly displaced supercells: 3 s on 4 vCPUs (AMD EPYC).", "r²SCAN+rVV10 single point, 40 runs: from 8 s (132 atoms, 2 k-points) to 39 s (220 atoms, 6 k-points) on 16 vCPUs (AMD EPYC), summing to 9.6 min.", "r²SCAN DFPT permittivity and Born charges with their ground state (44 atoms, 16 k-points, further k-points of its own for the field's response): 27 s on 16 vCPUs (AMD EPYC).", "phono3py, harmonic phonons, after a fit of force constants to given forces (44 atoms, 105 q-points): 2.4 min on 16 vCPUs (AMD EPYC).", "phono3py, phonon Boltzmann transport by relaxation times with three-phonon scattering, after a fit of force constants to given forces (44 atoms, 105 q-points): 6.2 min on 16 vCPUs (AMD EPYC).", "Together these used 5.0 vCPU-hours."]}}